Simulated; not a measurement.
{"formula": "Bi4MnSe7", "space_group": "Cm", "property": "lattice thermal conductivity", "of": {"temperature_K": 300}, "method": {"name": "harmonic phonons by finite displacements in r²SCAN+rVV10", "program": "Our DFT code for the forces and phonopy 4.13 for the interpolation, with our own scripts for the force constants and sums", "known_error": "In our tests of r²SCAN, 11 of 136 crystals with a measured structure had an imaginary mode, and in 7 crystals whose lowest mode was at 20i to 73i cm⁻¹, VASP's lay within 9 cm⁻¹ of it."}, "notes": ["Its magnetic state has less symmetry than its space group, as has any distortion that comes with it, which can split modes, and where it makes two kinds of one named point, the softer is listed.", "Wavevectors q are in the reciprocal axes of the conventional cell.", "The vibrations are calculated without spin–orbit coupling, which can shift them with such heavy atoms.", "The remaining notes are on the crystal's structure and ground state.", "A non-collinear magnetic order, of which none was calculated, may be lower.", "The ground state's band edges weren't searched for again with spin–orbit coupling, so its gap with that may be too wide. The ground state's two gaps alone don't show whether spin–orbit coupling has inverted the bands.", "Without spin–orbit coupling, the gap in r²SCAN+rVV10 of a compound of Pb, Bi or Po can be far wider than the real one, as it is in PbTe and Bi₂Te₃.", "With spin–orbit coupling a gap in r²SCAN+rVV10 is usually too narrow, unless the bands are inverted, so it needn't be nearer the real one than the gap without.", "r²SCAN+rVV10 can choose the wrong magnetic order, or give one to a crystal that really has none."], "caution": "Some of these results are doubtful; see the notes after them.", "structure": {"cell": {"a": 13.452, "b": 4.096, "c": 12.434, "beta": 105.13}, "sites": [["Bi", "2a", 0, 0, 0], ["Bi", "2a", 0.1441, 0, 0.4313], ["Bi", "2a", 0.309, 0, 0.1499], ["Bi", "2a", 0.6507, 0, 0.7406], ["Mn", "2a", 0.8886, 0, 0.5664], ["Se", "2a", 0.0147, 0, 0.7658], ["Se", "2a", 0.281, 0, 0.6393], ["Se", "2a", 0.3438, 0, 0.9397], ["Se", "2a", 0.5187, 0, 0.5261], ["Se", "2a", 0.662, 0, 0.0285], ["Se", "2a", 0.7653, 0, 0.3679], ["Se", "2a", 0.9653, 0, 0.2151]], "relaxed_in": "r²SCAN+rVV10", "starting_structure": "a calculated one from the Alexandria database"}, "values": {"conductivity_W_per_m_K": null}, "ground_state": {"method": "r²SCAN+rVV10", "program": "our DFT code", "energy_above_hull_meV_per_atom": 21, "magnetic_order": "antiferromagnetic"}, "notes_on_the_results": {"notes": ["No conductivity was calculated, since the Boltzmann equation needs every phonon to be real.", "There are imaginary modes at 1 of the 8 wavevectors that were calculated. The lowest calculated mode is 10i cm⁻¹ at q = (0, 0, 1/2). It has 62% of its kinetic energy on Bi and 35% on Se, and moves the atoms mostly along b. Bi moves furthest. So the crystal would probably distort at 0 K, unless zero-point motion prevents it. Heat can make such a structure stable, which harmonic phonons can't show.", "The remaining notes are on the crystal's structure and ground state.", "Another structure of this formula, one built by analogy with a form of Bi₄MnS₇, in space group C2/m, lies 10 meV per atom below the crystal."]}, "run_times": {"this_property": ["Our DFT code, r²SCAN+rVV10 single point, 325 runs (spin-polarised): from 50 s (24 atoms, 96 k-points) to 21 min (48 atoms, 48 k-points) on 16 vCPUs, summing to 31 h.", "Our DFT code, PBEsol+U single point, 3 runs (24 atoms, spin-polarised): from 14 s (18 k-points) to 67 s (72 k-points) on 16 vCPUs, summing to 1.9 min.", "Our DFT code, PBEsol+U relaxation, 2 runs (24 atoms, spin-polarised): 26 s (32 k-points, 2 steps) and 3.5 min (40 k-points, 12 steps) on 16 vCPUs.", "Our DFT code, PBEsol+U single point with band energies, 3 runs (24 atoms, 72 k-points, spin-polarised): from 70 s (bands at 45 k-points) to 4.6 min (bands at 129 k-points) on 16 vCPUs, summing to 10 min.", "Our DFT code, PBEsol+U DFPT permittivity and Born charges with their ground state (24 atoms, 72 k-points, 168-point k-mesh for the density and further k-points of its own for the field's response, spin-polarised): 20 min on 32 vCPUs (Intel Xeon).", "phonopy, phonon spectrum and thermal properties from given force constants (12 atoms): 5 s on 4 vCPUs (AMD EPYC).", "phonopy, phonon density of states from given force constants (12 atoms): 3 s on 4 vCPUs (AMD EPYC).", "Together these used 511 vCPU-hours."]}}